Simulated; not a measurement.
{"formula": "GeSe", "space_group": "Pnma", "property": "the gap in a hybrid that is tuned to an exact condition in this crystal", "method": {"name": "an optimally tuned hybrid, starting from the crystal as relaxed in r²SCAN+rVV10", "program": "Our DFT code; Quantum ESPRESSO 7.5 and the patched development version 8.0dev_s227 for the tuning; Wannier90 4.0.3", "run_in": "an optimally tuned hybrid with spin–orbit coupling", "in_general": "It is a PBE-based variant of Wing et al.'s hybrid (arXiv:2012.03278). Exact exchange has a share 1/ε∞ at long range. At short range it is tuned until removing an electron from a valence Wannier function costs its level's depth. Elements beyond Ni bring spin–orbit coupling. On 16 simple solids' measured cells, ours missed measured gaps by 0.13 eV on average, 0.4 at worst, allowing for omitted zero-point motion. Quantum ESPRESSO gives the energies, Wannier90 the function, pydefect the images' term and our DFT code the bands. Our own scripts find the share and the function's level and spread, and take spin–orbit coupling and off-mesh edges from a simpler hybrid.", "caveats": ["With r²SCAN's permittivity in place of a hybrid's, this version's gaps lay 0.1 eV under the published method's on average in 16 solids, and 0.3 eV under at most."]}, "notes": ["The crystal as relaxed in r²SCAN+rVV10 was calculated, with no atom moved, in a hybrid based on PBE whose share of exact exchange changes smoothly with the distance between electrons, from one value to another, and is half-way at 1.3 Å. That distance, set by a range parameter of 0.2 per bohr, is held fixed. Quantum ESPRESSO and Wannier90 tuned the share, and our DFT code gave the bands."], "values": {"band_gap_by_the_optimally_tuned_hybrid_in_eV": 1.37, "excess_of_the_least_direct_gap_over_the_band_gap_by_the_optimally_tuned_hybrid_in_eV": 0, "tuned_share_of_exact_exchange_at_short_range_in_%": 24.7, "spread_of_the_Wannier_function_that_it's_tuned_on_in_Å²": 4.57}, "structure": {"cell": {"a": 10.957, "b": 3.798, "c": 4.547}, "sites": [["Ge", "4c", 0.1242, 0.25, 0.1164], ["Se", "4c", 0.3518, 0.25, 0.9896]], "relaxed_in": "r²SCAN+rVV10", "starting_structure": "a measured one from the Crystallography Open Database"}, "notes_on_the_results": {"notes": ["At long range the share is 7.9%, the inverse of the electronic permittivity, which by perturbation theory in r²SCAN is 12.7, the mean of the principal values 12.1, 12.5 and 13.5.", "The share at short range was tuned on a Wannier function of the topmost isolated valence bands (3 per formula unit), the one whose mean level was highest in a first trial. Its centre is 0.63 Å from Se, and its spread is 4.57 Å².", "In exact theory, taking an electron out of the highest filled level costs just that level's depth. A solid's bands are too spread out to show whether a hybrid obeys this, so it is asked of the function. In a cell of 48 atoms, with 0.15 eV added for the hole's periodic images, taking the electron out cost 0.03 eV more than the depth at a share of 23%, and 0.03 eV less than the depth at a share of 27%. A straight line through those gives the tuned share, 24.7%. An error of a tenth in the images' term would move that by 1.0 points.", "Band gap in the tuned hybrid, with spin–orbit coupling: 1.37 eV, direct, at Γ. Without the coupling the band gap is 1.40 eV. The change that the coupling makes was found on a coarser k-mesh."]}, "run_times": {"this_calculation": ["Our DFT code, r²SCAN DFPT permittivity and Born charges with their ground state (8 atoms, 120 k-points, 288-point k-mesh for the field's response in a reduced basis): 3.1 min on 16 vCPUs (AMD EPYC).", "pydefect, image-charge correction: 2 s on 4 vCPUs (Intel Xeon).", "Our DFT code, PBE-based global hybrid single point with band energies, 2 runs (8 atoms): 39 s (50 k-points, bands at 7 k-points) and 69 s (108 k-points, bands at 6 k-points) on 16 vCPUs (AMD EPYC).", "Our DFT code, range-separated hybrid single point, 2 runs (8 atoms): 17 s (50 k-points) and 37 s (108 k-points) on 16 vCPUs (AMD EPYC).", "Our DFT code, r²SCAN+SOC single point with band energies (8 atoms, 40 k-points, with a search for the band edges over many further k-points): 2.0 min on 16 vCPUs (AMD EPYC).", "Our DFT code, PBE-based global hybrid+SOC single point (8 atoms, 50 k-points): 2.8 min on 16 vCPUs (AMD EPYC).", "Our DFT code, PBE-based global hybrid+SOC single point with band energies (8 atoms, 50 k-points, bands at 1 k-point): 4.0 min on 16 vCPUs (AMD EPYC)."]}}